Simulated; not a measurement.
{"material": "amorphous Hf₅₂Ta₄₈ oxide", "nominal_atomic_percent": {"Hf": 16.05, "O": 69.14, "Ta": 14.81}, "how_its_cells_were_made": "The learned potential PET-MAD-S 1.6 cooled 6 melts of about 99 atoms (starting temperature 4400 to 4500 K) at 96 to 99 K/ps, with its pressure corrected to DFT's, to 45% of their starting temperature, and then to 300 K in a few ps. VASP, in r²SCAN+rVV10 without spin, then relaxed each glass's atoms and volume at 0 K. Springs kept the hot anions from pairing. So fast a quench leaves more disorder than a real glass has, and the composition may really crystallise or unmix.", "cell": "Number 2 of 6. One cell's values scatter about the glass's.", "atoms_in_the_cell": {"Hf": 16, "O": 72, "Ta": 16}, "structure": {"method": "A learned potential's quench, last relaxed in r²SCAN+rVV10 by our DFT code.", "cubic_cell_side_angstrom": 10.828, "positions_angstrom": {"Hf": [[8.62, 3.26, 5.9], [6.07, 9.01, 8.93], [6.06, 2.87, 3.56], [10.47, 8.75, 3.51], [10.39, 0.26, 6.05], [6.33, 5.55, 10.43], [7.8, 0.9, 8.06], [9.29, 3.53, 1.26], [9.52, 9.33, 9.21], [2.74, 9.98, 5.44], [2.19, 10.11, 8.93], [8.72, 0.8, 3.16], [3.73, 4.74, 4.4], [7.01, 6.09, 7.43], [7.4, 5.94, 3.44], [9.95, 5.38, 8.79]], "O": [[3.23, 0.0, 7.21], [2.81, 4.51, 6.27], [4.52, 0.24, 5.03], [7.37, 8.13, 7.41], [10.25, 7.99, 5.64], [1.54, 0.97, 2.68], [0.46, 3.63, 8.12], [7.76, 3.91, 4.15], [1.98, 6.72, 1.19], [6.81, 2.12, 6.55], [0.55, 9.76, 7.63], [6.02, 8.23, 2.95], [6.76, 1.02, 3.88], [0.33, 9.72, 10.39], [5.9, 10.82, 7.61], [0.65, 5.83, 7.2], [8.47, 7.86, 3.55], [2.46, 2.46, 0.96], [4.72, 2.86, 4.98], [7.61, 10.17, 9.31], [1.88, 7.86, 8.94], [9.27, 1.57, 4.96], [5.16, 2.78, 1.81], [1.48, 1.21, 9.01], [9.48, 2.01, 7.39], [8.49, 8.36, 10.6], [7.37, 4.11, 0.66], [7.4, 2.23, 9.46], [9.17, 10.02, 4.56], [5.14, 3.58, 10.35], [8.86, 10.08, 7.02], [6.65, 9.45, 5.22], [7.01, 6.58, 1.37], [9.82, 7.84, 1.64], [0.76, 6.96, 3.29], [10.03, 10.39, 2.17], [3.81, 8.38, 1.3], [6.05, 4.61, 8.46], [1.87, 3.44, 4.29], [3.46, 5.82, 8.51], [9.99, 7.53, 8.34], [1.37, 9.2, 2.33], [5.4, 0.78, 10.65], [9.8, 3.7, 10.12], [0.03, 1.61, 0.41], [8.1, 5.86, 9.4], [0.28, 6.16, 10.41], [10.18, 2.42, 2.76], [2.23, 4.43, 10.26], [4.18, 5.84, 0.22], [7.42, 10.11, 2.34], [1.06, 1.73, 6.2], [5.26, 5.44, 6.23], [6.09, 9.0, 0.24], [2.34, 8.2, 6.2], [9.16, 5.35, 2.27], [9.59, 0.58, 9.23], [10.38, 4.07, 5.37], [5.87, 7.04, 9.05], [4.14, 9.49, 9.38], [3.27, 6.57, 3.99], [8.62, 4.83, 7.19], [5.6, 4.99, 3.46], [4.13, 2.57, 7.66], [4.71, 0.02, 2.2], [3.08, 4.36, 2.47], [0.45, 4.32, 1.58], [7.55, 6.62, 5.42], [7.9, 1.91, 1.56], [2.58, 10.6, 0.19], [0.86, 10.14, 4.79], [3.7, 9.12, 3.87]], "Ta": [[7.68, 8.38, 1.47], [1.34, 2.84, 2.56], [0.81, 10.8, 1.13], [10.72, 2.09, 9.26], [0.04, 6.27, 1.59], [2.42, 6.3, 10.1], [5.71, 9.96, 3.58], [4.43, 10.04, 0.53], [4.98, 1.28, 6.57], [2.72, 7.84, 2.72], [8.2, 8.54, 5.65], [1.07, 3.59, 6.25], [0.74, 7.68, 7.1], [6.44, 2.28, 0.22], [4.35, 4.51, 7.59], [3.64, 3.88, 0.73]]}}, "density": {"method": "The volume that VASP's r²SCAN+rVV10 gave after the learned potential's quench.", "known_error": "It was 4% from the measured density (root mean square) in 45 oxide glasses and dense films.", "g_per_cm3": 9.03}, "thermal_conductivity": {"method": "Calculated by the harmonic theory of Allen and Feldman, in r²SCAN+rVV10 without spin, by our plane-wave PAW DFT code. That relaxed the cell's atoms again at its volume, to 0.003 eV/Å, and found its force constants by perturbation theory, at 500 eV and Γ. They were interpolated to 4×4×4 wavevectors, with the long-ranged forces of the Born charges. A mode's diffusivity sums its couplings to the others by the heat flux, and we gave that sum's delta function a Gaussian's standard deviation of 1.1 meV, which is four spacings of the lower half of the modes. The modes have Bose–Einstein statistics, and the structure is frozen at every temperature. Anharmonicity, the long free paths of sound waves, any electrons' heat and a film's interfaces are left out.", "known_error": "It usually reads low, and it failed its check on films. For about 55 bulk oxide glasses at room temperature, it gave a median 0.8 of the measured value, and 0.65 to 1.1 for eight in ten. About a quarter of those were measured as diffusivities, which we multiplied by our own heat capacities. For 19 oxide and nitride films the median was 0.8 too, but that range was 0.5 to 1.6, and it predicted the changes between one laboratory's films no better than assuming none. In–Zn and In–Ga–Zn oxides read 0.45 to 0.75, and no oxide of Hf or Zr could be checked. Other temperatures are nearly unchecked, and the cold values can be much lower still, as Si₃N₄'s was at 100 K.", "at_300_k_w_per_m_k": 0.838, "along_x_y_and_z_at_300_k_w_per_m_k": [0.852, 0.836, 0.828], "by_temperature_w_per_m_k": {"100 K": 0.406, "150 K": 0.564, "200 K": 0.684, "250 K": 0.773, "300 K": 0.838, "400 K": 0.922, "500 K": 0.969, "600 K": 0.997}}, "dielectric_response": {"method": "Perturbation theory in r²SCAN+rVV10 by our DFT code, on a shifted 2×2×2 mesh, with the ions' part from the harmonic modes at Γ. One soft mode can dominate that part in a cell.", "known_error": "These weren't themselves checked against measurements. In 356 oxide cells both constants were a median 2% above those of a method in VASP, whose static constant erred by about 25% against measured oxides. That one was 1.6 to 1.8 times too high for five of nine films with much La or Zr, and only 0.4 to 0.6 of the four highest measured constants, those of Nb₂O₅, SrTa₂O₆, LaLuO₃ and a bismuth borate.", "electronic_dielectric_constant": 4.65, "static_dielectric_constant": 23.7, "mean_born_charges_e": {"Hf": 5.2, "O": -2.54, "Ta": 6.21}}, "run_times": ["r²SCAN+rVV10 relaxation, perturbation theory with a field and Allen–Feldman sums in our DFT code (104 atoms): 846 s on 16 vCPUs (AMD EPYC)."]}